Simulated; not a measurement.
{"formula": "Sr3AlAs3", "space_group": "Cmce", "property": "point defect", "of": {"defect": "Co on Al's site"}, "method": {"name": "HSE06 supercell at one k-point, with the atoms held where r²SCAN+rVV10 left them after a search in PBEsol, and corrected for its size", "program": "VASP 6.6.1, with our DFT code for the band gap and the permittivities, and pydefect 0.10.1 for the correction", "known_error": "Twelve levels of V to Ni in five semiconductors, none an oxide or halide, lay 0.2 eV too near the valence band on average and up to 0.75."}, "notes": ["Charges from +4 to −4 were calculated, in a supercell of 56 atoms whose images lie 10.1 Å apart. There, at one mean-value k-point, away from Γ, VASP relaxed 48 defect structures with PBEsol, and then, with r²SCAN+rVV10, the best at each charge that the defect held. A relaxation stops, often at its first step in the second functional, once it is predicted to gain under 4 meV more in the first or 8 meV in the second, and that gain is counted. One that runs out of steps may have up to 50 meV left. The size correction (after Kumagai and Oba) uses a static permittivity of 14.7 to 16.5 by axis.", "VASP then ran HSE06 on five of the defect's structures and on the perfect cell, with the atoms held. Those are the states that were stable in r²SCAN or might become so, with any other spin that lay lowest in PBEsol but that neither of the two could hold, and the hybrid hasn't tested any other charge. The valence-band top is the perfect cell's highest level, moved by r²SCAN's step from its k-point to the true top, and the gap of 1.6 eV is HSE06's by our DFT code.", "Where Co has a partly filled d or f shell, its levels are less sure, since its structures and spins come from semilocal functionals, and a hybrid too can misplace such a shell.", "An electron that might trap itself beside it wasn't sought. Only the nearest neighbours are listed, so longer bonds may be left out.", "The remaining notes are on the crystal's structure and ground state.", "The gap in r²SCAN+rVV10 is typically 20 to 30% too narrow, by our tests."], "caution": "Some of these results are doubtful; see the notes after them.", "structure": {"cell": {"a": 19.129, "b": 6.564, "c": 12.688}, "sites": [["Sr", "8f", 0, 0.174, 0.1512], ["Sr", "16g", 0.1769, 0.1877, 0.8687], ["Al", "8d", 0.4153, 0, 0], ["As", "8f", 0, 0.2096, 0.3976], ["As", "16g", 0.1586, 0.2042, 0.6201]], "relaxed_in": "r²SCAN+rVV10", "starting_structure": "a measured one from the Crystallography Open Database"}, "values": {"host_band_gap_eV": 1.58, "stable_charges": [0, -1], "transition_levels": [{"charges": "0/-1", "above_valence_band_eV": 0.4, "below_conduction_band_eV": 1.18}]}, "ground_state": {"method": "r²SCAN+rVV10", "program": "our DFT code", "energy_above_hull_meV_per_atom": 0, "magnetic_order": "none"}, "notes_on_the_results": {"notes": ["As the Fermi level rises through the gap, the defect's charge goes from 0 to −1. (0/−1) lies 0.40 eV above the valence-band top and 1.18 eV below the conduction-band bottom. No positive state was found to be stable in the gap (though the crossing (+1/0) lies only 0.03 eV inside the valence band).", "Counting from the valence-band top, the study from r²SCAN+rVV10's energies, in the same gap, has (+1/0) at 0.16 eV; (0/−1) at 0.72 eV.", "At a charge of 0, with four unpaired electrons and 79% of the atoms' spin on one Co, it has 4 As at 2.38 to 2.50 Å, where Al had 4 As at 2.48 Å. At a charge of −1, with three unpaired electrons and 92% of the atoms' spin on one Co, it has 4 As at 2.47 to 2.51 Å, where Al had 4 As at 2.48 Å.", "In r²SCAN another spin lay about as low at a charge of +1. The hybrid may not have been run with that spin, so such a charge may be more stable than it seems here.", "The remaining notes are on the crystal's structure and ground state.", "Learned potentials relaxed some other structures of this formula and put them higher, and DFT didn't calculate them, so one may still be lower."]}, "run_times": {"this_property": ["Our DFT code, r²SCAN single point (28 atoms, 12 k-points): 18 s on 4 vCPUs (AMD EPYC).", "Our DFT code, r²SCAN single point (28 atoms, 48 k-points): 16 s on 16 vCPUs (AMD EPYC).", "Our DFT code, r²SCAN single point with band energies (28 atoms, 12 k-points, bands at 31 k-points): 17 s on 16 vCPUs (AMD EPYC).", "Our DFT code, r²SCAN single point with band energies (28 atoms, 12 k-points, bands at 4 k-points): 22 s on 4 vCPUs (AMD EPYC).", "Our DFT code, HSE06 single point (28 atoms, 12 k-points): 2.5 min on 32 vCPUs (AMD EPYC).", "Our DFT code, r²SCAN single point with band energies (28 atoms, 45 k-points, bands at 4 k-points): 46 s on 4 vCPUs (Intel Xeon 6975P-C).", "Our DFT code, r²SCAN DFPT Γ-point phonons, permittivity and Born charges with their ground state (28 atoms, 45 k-points, further k-points of its own for the field's response): 18 min on 16 vCPUs (AMD EPYC).", "pydefect, finite-size charge corrections, 60 runs: 2 to 3 s each on 4 vCPUs, summing to 2.3 min.", "Its runs, timed or not, include those on the perfect crystal, and the semilocal search for the defect's structures."]}}